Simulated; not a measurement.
{"formula": "Fe6O7F5", "space_group": "Pm", "property": "orbital make-up of the electronic states", "method": {"name": "r²SCAN+U (U = 2.5 eV on Fe), with Löwdin's projections of the states", "program": "our DFT code", "known_error": "In our tests on eleven compounds of Cr to Ni, VASP's U, which acts on other orbitals than our DFT code's, gave the d states 1 to 9 points more of the valence edge, in one made the lowest empty state another band's, and moved the d states' centre up by up to 0.4 eV and the anion's p down by up to 0.6 in the five where those were compared, while another choice of orbitals often changes a share by 10 to 60% of itself."}, "notes": ["Our DFT code projects the states on free atoms' orbitals, made orthogonal by Löwdin's method, and our own script averages over energy, so counts and shares are approximate.", "A shell's centre is the mean energy of the middle 80% of its filled states, over all its element's atoms, and its marks are the means around their 10% and 90% points. Its count includes its share of the bonds, so a formally empty shell has one too.", "What a shell has below the lowest energy that is counted, as in the 2s bands of N, O and F, is left out, so its count can be short.", "Energies are from the valence-band top, and states are counted down to −12 eV. A shell may have gaps between its marks, so its centre is a mean and needn't be a level. Weight in a distant band can pull a mark far out, and the centre too.", "The U lowers the filled states of the shell that it acts on and raises the empty ones, so these figures depend on its size.", "The shares of the highest filled and the lowest empty state are means over any states that are degenerate with them. Those within 0.3 eV can differ, since a flatter band nearby can outweigh that state.", "The rest of the states lies in shells that aren't named, such as most elements' outer s, or in no orbital, as between the atoms. Most metals' empty p shells aren't projected on, so their neighbours' counts and shares take in part of that weight.", "The remaining notes are on the crystal's structure and ground state.", "In our tests on oxides, the gap in r²SCAN with a U missed measured ones by 0.5 eV on average, and was about as often too wide as too narrow.", "r²SCAN+U can choose the wrong magnetic order, or give one to a crystal that really has none."], "caution": "The crystal's structure or ground state is in some doubt; see the notes after the results.", "structure": {"cell": {"a": 4.672, "b": 8.958, "c": 4.697, "beta": 93.95}, "sites": [["Fe", "1a", 0, 0, 0], ["Fe", "1b", 0.4524, 0.5, 0.4863], ["Fe", "2c", 0.4066, 0.1756, 0.5153], ["Fe", "2c", 0.9506, 0.3274, 0.9815], ["O", "1a", 0.264, 0, 0.3142], ["O", "2c", 0.1433, 0.1693, 0.8032], ["O", "2c", 0.2484, 0.3457, 0.2975], ["O", "2c", 0.6404, 0.344, 0.6819], ["F", "1a", 0.6493, 0, 0.711], ["F", "1b", 0.1421, 0.5, 0.7965], ["F", "1b", 0.7514, 0.5, 0.1777], ["F", "2c", 0.7545, 0.1663, 0.1916]], "relaxed_in": "r²SCAN+U (U = 2.5 eV on Fe)", "starting_structure": "a calculated one from the Materials Project"}, "values": {"filled_shells": {"Fe 3d": {"electrons_per_atom": 5.6, "centre_eV": -5.63, "lower_mark_eV": -7.2, "upper_mark_eV": -1.7}, "O 2p": {"electrons_per_atom": 5.1, "centre_eV": -2.54, "lower_mark_eV": -6.0, "upper_mark_eV": -0.7}, "F 2p": {"electrons_per_atom": 5.7, "centre_eV": -4.44, "lower_mark_eV": -6.7, "upper_mark_eV": -2.4}}, "shares_within_0.3_eV_of_the_valence_band_top_percent": {"O 2p": 67, "Fe 3d": 25, "F 2p": 5, "the rest": 3}, "shares_within_0.3_eV_of_the_conduction_band_bottom_percent": {"O 2p": 57, "Fe 3d": 37, "F 2p": 1, "the rest": 5}, "shares_of_the_highest_filled_state_percent": {"O 2p": 72, "Fe 3d": 21, "F 2p": 4, "the rest": 3}, "shares_of_the_lowest_empty_state_percent": {"O 2p": 54, "Fe 3d": 39, "the rest": 7}, "other_spins_edge_below_the_valence_band_top_eV": 0.09, "other_spins_edge_above_the_conduction_band_bottom_eV": 1.38, "top_and_bottom_have_opposite_spins": true}, "ground_state": {"method": "r²SCAN+U", "program": "our DFT code", "energy_above_hull_meV_per_atom": 47, "magnetic_order": "ferrimagnetic", "kind_of_order_is_decided_in_this_method": false}, "notes_on_the_results": {"notes": ["The remaining notes are on the crystal's structure and ground state.", "The magnetic order is undecided, since the lowest states are too close to rank with confidence.", "The gap depends on the order: in r²SCAN+U and on the same k-points, another state, with opposed spins and no net moment, has a gap that is 0.31 eV wider.", "The electrons with a U may settle in several states, and this is the lowest that a search found in this cell."]}, "run_times": {"this_property": ["Our DFT code, r²SCAN+U single point with density of states (18 atoms, 168 k-points, 1,008-point k-mesh for the density of states, spin-polarised): 5.8 min on 16 vCPUs (Intel Xeon)."]}}